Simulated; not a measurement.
{"formula": "Ga3AlN4", "space_group": "Pm", "property": "Bader charges", "method": {"name": "r²SCAN, with Bader's analysis of the density", "program": "our DFT code", "known_error": "In our tests on over 100 crystals, our DFT code's and VASP's mean charges of an element differed by 0.01 e in the median, and by about 0.3 e at most, in perchlorates, where our DFT code's match a calculation with all the electrons."}, "notes": ["Sites are numbered by element in the order of the structure's list, and are given only where an element's atoms differ by 0.05 e or more.", "A Bader charge is not an oxidation state: in a salt it's usually smaller, and in an alloy it also counts how the atoms share the space.", "Our own script averages the atoms' charges, and gives any maximum of the density on a bond between two like atoms of a non-metal or metalloid to those atoms.", "The remaining notes are on the crystal's structure and ground state.", "The gap in r²SCAN is typically 20 to 30% too narrow, by our tests."], "values": {"mean_charges_e": {"Ga": 1.65, "Al": 2.48, "N": -1.86}, "charges_of_unlike_sites_e": {"N1": -2.06, "N2": -1.66, "N3": -1.86, "N4": -1.86}, "mean_basin_volumes_Å3": {"Ga": 9.1, "Al": 3.9, "N": 14.4}}, "structure": {"cell": {"a": 5.139, "b": 3.163, "c": 5.477, "beta": 90.04}, "sites": [["Ga", "1a", 0, 0, 0], ["Ga", "1a", 0.4993, 0, 0.6653], ["Ga", "1b", 0.0001, 0.5, 0.4964], ["Al", "1b", 0.4987, 0.5, 0.1642], ["N", "1a", 0.3819, 0, 0.0055], ["N", "1a", 0.879, 0, 0.6653], ["N", "1b", 0.3798, 0.5, 0.4909], ["N", "1b", 0.8675, 0.5, 0.1642]], "relaxed_in": "r²SCAN", "starting_structure": "a calculated one from the Materials Project"}, "ground_state": {"method": "r²SCAN", "program": "our DFT code", "energy_above_hull_meV_per_atom": 4, "magnetic_order": "none"}, "notes_on_the_results": {"notes": ["The remaining notes are on the crystal's structure and ground state.", "An estimate puts this formula's other structure higher. It rests on a stored DFT result in our DFT code's r²SCAN."]}, "run_times": {"this_property": ["Our DFT code, r²SCAN single point with Bader charges (8 atoms, 400 k-points): 20 s on 4 vCPUs (Intel Xeon)."]}}